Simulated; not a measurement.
{"formula": "C8H8K2O8Zn", "space_group": "C2/c", "property": "spin–orbit splittings at the band edges", "method": {"name": "r²SCAN with spin–orbit coupling", "program": "dft", "known_error": "In our tests on 11 semiconductors with no atom heavier than tellurium, r²SCAN's split-off energies were typically 5% under the measured ones (in Carrier and Wei, arXiv:cond-mat/0403409), while its gaps are usually too narrow, and its spin splittings have had only one test against measurement (Sakano et al., arXiv:1205.3005)."}, "notes": ["The bands, and so the gap, were made self-consistent with spin–orbit coupling, with no atom moved.", "The crystal has an inversion, which with time reversal keeps every level twofold, so no band's spins are split.", "Coordinates of k are in the reciprocal axes of the conventional cell.", "The remaining notes are on the crystal's structure and ground state.", "The gap in r²SCAN+rVV10 is typically 20 to 30% too narrow, by our tests."], "structure": {"cell": {"a": 9.197, "b": 21.076, "c": 7.4, "beta": 124.32}, "sites": [["K", "4e", 0, 0.0338, 0.25], ["K", "4e", 0, 0.4511, 0.25], ["Zn", "4e", 0, 0.8621, 0.25], ["H", "8f", 0.1108, 0.3574, 1.0013], ["H", "8f", 0.121, 0.3018, 0.4721], ["H", "8f", 0.1588, 0.3119, 0.8434], ["H", "8f", 0.1659, 0.2075, 0.2969], ["C", "8f", 0.0963, 0.356, 0.8443], ["C", "8f", 0.1773, 0.1728, 0.5729], ["C", "8f", 0.199, 0.4116, 0.8396], ["C", "8f", 0.2482, 0.2151, 0.4745], ["O", "8f", 0.09, 0.1997, 0.6379], ["O", "8f", 0.1344, 0.446, 0.6754], ["O", "8f", 0.1451, 0.0783, 0.9888], ["O", "8f", 0.2048, 0.1145, 0.5849]], "relaxed_in": "r²SCAN+rVV10", "starting_structure": "a measured one from the Crystallography Open Database"}, "values": {"r²SCAN_gap_without_the_coupling_eV": 5.24, "r²SCAN_gap_with_the_coupling_eV": 5.24, "valence_top_at": "near k = (0.58, 0.08, −0.5)", "conduction_bottom_at": "near k = (0.04, 1, 0.4)", "valence_spin_splitting_meV": 0, "valence_spin_splitting_coefficient_α_eV_Å": 0, "conduction_spin_splitting_meV": 0, "conduction_spin_splitting_coefficient_α_eV_Å": 0}, "ground_state": {"method": "r²SCAN+rVV10", "program": "dft", "energy_above_hull_meV_per_atom": 89, "magnetic_order": "none"}, "notes_on_the_results": {"notes": ["Without the coupling, neither edge is a threefold level that lies clear of the other bands, so no split-off energy is given."]}, "run_times": {"this_property": ["r²SCAN single point, 2 runs (54 atoms): 9 s (20 k-points) and 16 s (72 k-points) on 16 vCPUs (AMD EPYC).", "r²SCAN single point with band energies, 3 runs (54 atoms, 20 k-points): from 16 s (bands at 30 k-points) to 21 s (bands at 55 k-points) on 16 vCPUs (AMD EPYC), summing to 56 s.", "r²SCAN+SOC single point with band energies (54 atoms, 20 k-points, with a search for the band edges over many further k-points): 30 s on 16 vCPUs (AMD EPYC).", "Together these used 30 vCPU-minutes."]}}